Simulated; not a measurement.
{"formula": "Ca2ZrTiSi2O10", "space_group": "P-1", "property": "point defect", "of": {"defect": "Nb on Zr's site"}, "method": {"name": "DD-RSH-CAM supercell at one k-point, with the atoms held where r²SCAN left them after a search in PBEsol, and corrected for its size", "program": "VASP 6.6.1, with our DFT code for the band gap and the permittivities, and pydefect 0.10.1 for the correction", "known_error": "Seventeen donors' levels were 0.19 eV from measured ones on average, but the six deeper than 0.1 eV were 0.4 off and the worst 1.7."}, "notes": ["Charges from +1 to −1 were calculated, in a supercell of 80 atoms whose images lie 10.2 Å apart. There, at one mean-value k-point, away from Γ, VASP relaxed ten defect structures with PBEsol, and then, with r²SCAN, the best at each charge that the defect held. A relaxation stops, often at its first step in the second functional, once it is predicted to gain under 4 meV more in the first or 8 meV in the second, and that gain is counted. One that runs out of steps may have up to 50 meV left. The size correction (after Kumagai and Oba) uses a static permittivity of 12 to 28 by axis.", "Where Nb has a partly filled d or f shell, its levels are less sure, since its structures and spins come from semilocal functionals, and a hybrid too can misplace such a shell.", "Only the nearest neighbours are listed, so longer bonds may be left out.", "The remaining notes are on the crystal's structure and ground state.", "In a wide-gap oxide of Ti, V, Nb, Ta, Mo or W, the gap in r²SCAN is typically 0 to 15% below the measured edge of absorption, by our tests."], "caution": "Some of these results are doubtful; see the notes after them.", "structure": {"cell": {"a": 5.415, "b": 5.583, "c": 7.252, "alpha": 104.26, "beta": 102.65, "gamma": 106.41}, "sites": [["Ca", "2i", 0.3373, 0.6684, 0.7041], ["Zr", "1a", 0, 0, 0], ["Ti", "1b", 0, 0, 0.5], ["Si", "2i", 0.323, 0.6858, 0.2556], ["O", "2i", 0.0876, 0.9294, 0.7379], ["O", "2i", 0.0943, 0.6815, 0.3733], ["O", "2i", 0.2724, 0.3915, 0.1113], ["O", "2i", 0.323, 0.8888, 0.1289], ["O", "2i", 0.3894, 0.2396, 0.5691]], "relaxed_in": "r²SCAN", "starting_structure": "a calculated one from the Materials Project"}, "values": {"host_band_gap_eV": 6.94, "stable_charges": [1, 0], "further_charges_may_be_stable": true, "transition_levels": [{"charges": "+1/0", "above_valence_band_eV": 4.82, "below_conduction_band_eV": 2.12}]}, "ground_state": {"method": "r²SCAN", "program": "our DFT code", "energy_above_hull_meV_per_atom": 10, "magnetic_order": "none"}, "notes_on_the_results": {"notes": ["VASP then ran DD-RSH-CAM on three of the defect's structures and on the perfect cell, with the atoms held. Those are the states that were stable in r²SCAN or might become so, with any other spin that lay lowest in PBEsol but that neither of the two could hold, and the hybrid hasn't tested any other charge. The valence-band top is the perfect cell's highest level, moved by r²SCAN's step from its k-point to the true top, and the gap of 6.9 eV is DD-RSH-CAM's by our DFT code. DD-RSH-CAM's share of exact exchange falls from 100% at short range to 27% at long range, which is the inverse of the crystal's electronic permittivity, and is half way between at 0.3 Å. Where a band edge is made of d levels whose shell isn't full, DD-RSH-CAM's gap can be far too wide: by 1 to 3 eV in the monoxides from MnO to NiO (Liu et al., 2020, J. Phys.: Condens. Matter 32, 015502). In our tests it is 0.7 eV too wide in TiO₂, whose shell is empty, and in LiCoO₂, whose cobalt has no moment, it is 6.5 eV where HSE06 gives 4.2.", "The study in r²SCAN has these doubts. At a charge of −1, but for the move of the conduction-band bottom to HSE06's, electrons are bound hardly more deeply than in the perfect crystal, if at all, and may lie on the host. So that charge isn't counted. Whether a charge more negative than 0 is stable isn't known, since that turns on an energy that this method can't give. The hybrid ran only on its structures, so a level beside a charge of −1 isn't settled here either.", "As the Fermi level rises through the gap, the defect's charge goes from +1 to 0. (+1/0) lies 4.82 eV above the valence-band top and 2.12 eV below the conduction-band bottom. No negative state was found to be stable in the gap (though the crossing (0/−1) lies only 0.49 eV inside the conduction band).", "Counting from the valence-band top, the study from r²SCAN's energies, in HSE06's gap of 5.0 eV, has (+1/0) at 4.12 eV; (0/−1) at 4.86 eV. That puts (+1/0) 0.89 eV and (0/−1) 0.15 eV below HSE06's conduction-band bottom. Not all of that study's levels are settled.", "At a charge of +1, it has 6 O at 1.92 to 2.06 Å, where Zr had 6 O at 2.03 to 2.12 Å. At a charge of 0, with one unpaired electron and 88% of the atoms' spin on one Nb, it has 6 O at 1.96 to 2.10 Å, where Zr had 6 O at 2.03 to 2.12 Å.", "At a charge of −1, DD-RSH-CAM leaves a force of 1.5 eV/Å, net of any in the perfect cell, on an atom of a localised state that misses being stable by 0.49 eV, so that state might gain up to some tenths of an eV by relaxing."]}, "run_times": {"this_property": ["Our DFT code, r²SCAN DFPT permittivity and Born charges with their ground state (16 atoms, 60 k-points, further k-points of its own for the field's response): 15 s on 16 vCPUs (AMD EPYC).", "Our DFT code, RPA@r²SCAN dielectric matrix at one q-point with its ground state (16 atoms, 4 k-points, 808 empty bands, 150 eV screening cutoff): 24 s on 16 vCPUs (Intel Xeon).", "Our DFT code, DD-RSH-CAM single point (16 atoms, 36 k-points): 77 s on 16 vCPUs (Intel Xeon).", "Our DFT code, DD-RSH-CAM's screened stand-in single point with band energies (16 atoms, 36 k-points, bands at 2 k-points): 1.8 min on 16 vCPUs (Intel Xeon).", "Our DFT code, r²SCAN single point (16 atoms, 60 k-points): 15 s on 4 vCPUs (Intel Xeon).", "Our DFT code, HSE06 single point with band energies (16 atoms, 36 k-points, bands at 2 k-points): 55 s on 16 vCPUs (AMD EPYC).", "Our DFT code, r²SCAN single point with band energies (16 atoms, 120 k-points, bands at 4 k-points): 9 s on 16 vCPUs (AMD EPYC).", "Our DFT code, r²SCAN DFPT Γ-point phonons, permittivity and Born charges with their ground state (16 atoms, 60 k-points, further k-points of its own for the field's response): 39 s on 16 vCPUs (AMD EPYC).", "pydefect, finite-size charge corrections, 12 runs: 2 to 3 s each on 4 vCPUs, summing to 27 s.", "Its runs, timed or not, include those on the perfect crystal, and the semilocal search for the defect's structures."]}}